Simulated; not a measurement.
{"formula": "W0.95Zr0.05S2", "space_group": "R3m", "property": "random alloy", "of": {"alloy": "W1-xZrxS2", "x": 0.05}, "method": {"name": "r²SCAN+rVV10 on a special quasirandom cell of 60 atoms, at 0 K and without the entropy of mixing", "program": "The DFT code, and icet 4.0 for the arrangement", "known_error": "We have no test on such alloys, and in our tests on eight alloys of two metals, the mixing energy missed the measured or fitted one by 17 meV per atom on average, and by 48 in Cu–Au."}, "notes": ["In our tests two codes' mixing energies differed by up to 1.3 meV per atom, which here would be 0.08 eV in the interaction parameter.", "The cell holds a single Zr atom, so it shows an isolated impurity and no clusters.", "The distances are means over each shared site's 6 nearest atoms.", "The formation energy is relative to bcc W, ω-Zr (lower in r²SCAN+rVV10 than its usual form) and orthorhombic S₈.", "Our list of phases has no other structure of this formula, so none was compared."], "caution": "Some of these results are doubtful; see the notes after them.", "values": {"mixing_energy_meV_per_atom": 14.4, "interaction_parameter_eV_per_shared_site": 0.908, "formation_energy_eV_per_atom": -0.934, "net_spin_moment_μB_per_atom": 0.0, "density_g_per_cm3": 7.41, "volume_Å3_per_atom": 18.19, "volume_above_vegards_law_percent": -0.8, "mean_nearest_neighbour_distances_Å": {"W–S": 2.41, "Zr–S": 2.52}}, "structure": {"cell": {"a": 3.198, "c": 18.474}, "sites": [[{"W": 0.95, "Zr": 0.05}, "3a", 0, 0, 0], ["S", "3a", 0, 0, 0.2493], ["S", "3a", 0, 0, 0.4174]], "relaxed_in": "r²SCAN+rVV10", "starting_structure": "one between the relaxed WS2 and ZrS2, both begun in the structure of WS2, which is a measured one from the Crystallography Open Database"}, "ground_state": {"method": "r²SCAN+rVV10", "program": "dft", "energy_above_hull_meV_per_atom": 26}, "notes_on_the_results": {"notes": ["The cell has no gap in r²SCAN+rVV10, so HSE06 wasn't run.", "By a learned potential, ZrS2 would distort in this structure and gain 4 meV per atom. Its energy and volume leave that out, while the alloy's cell was free to distort, so the mixing energy may be too low, and the departure from Vegard's law may be the distortion's.", "Among measured and predicted phases the hull is of WS2 (P6_3/mmc) and ZrS2 (P-3m1), and lies 12 meV per atom below the end members in this structure, from which the mixing energy is taken.", "The mixing energy takes the end members on the cell's own k-points, and would be 14.4 meV per atom with them on their usual meshes. In our tests on small cells of metals, the k-points left errors of up to 4 meV per atom in the mixing energy.", "Neither end member was found to have moments, and the cell was started with parallel spins on Zr. Another cell, which was started without spin, gave a mixing energy of 14.4 meV per atom, at x = 0.05. No other start was tried, so a lower state may exist.", "The cell ended with next to no moment.", "The structure is the supercell's average, in WS2's symmetry, and the atoms lie up to 0.13 Å from its sites. A learned potential took the relaxation's first steps, and DFT finished it."]}, "run_times": {"this_property": ["r²SCAN+rVV10 single point, 6 runs (3 atoms): from 2 s (108 k-points) to 14 s (196 k-points, spin-polarised) on 4 vCPUs, summing to 42 s.", "r²SCAN+rVV10 single point, 6 runs: from 17 s (3 atoms, 3,600 k-points) to 4.7 min (60 atoms, 180 k-points) on 16 vCPUs (AMD EPYC), summing to 12 min.", "r²SCAN+rVV10 relaxation, 6 runs (3 atoms): from 5 s (722 k-points, 4 steps) to 8 s (578 k-points, 2 steps) on 4 vCPUs, summing to 43 s.", "r²SCAN+rVV10 relaxation, 3 runs (60 atoms, 3×3×3 k-mesh, 7 steps): from 1.9 min to 4.0 min (spin-polarised) on 16 vCPUs (AMD EPYC), summing to 9.7 min.", "r²SCAN+rVV10 single point with band energies, 5 runs (3 atoms): from 3 s (196 k-points, bands at 37 k-points) to 10 s (432 k-points, bands at 181 k-points) on 4 vCPUs, summing to 28 s.", "r²SCAN+rVV10 single point with band energies, 2 runs (60 atoms, 48 k-points): 89 s (bands at 37 k-points) and 4.9 min (bands at 143 k-points) on 16 vCPUs (AMD EPYC).", "r²SCAN+rVV10+SOC single point with band energies, 2 runs (3 atoms, 108 k-points): 3 s (bands at 11 k-points) and 3 s (with a search for the band edges over many further k-points) on 4 vCPUs (AMD EPYC).", "The learned potential PET-MAD, first guess at the structure, which DFT may not use (3 atoms): 9 s on 4 vCPUs (AMD EPYC).", "The learned potential PET-OMat, relaxations of the shaken end members, with the choice of their supercell (60 atoms): 72 s on 4 vCPUs (Intel Xeon).", "icet and the learned potential PET-OMat, search for a special quasirandom structure, and its relaxation to start DFT from (60 atoms): 36 s on 4 vCPUs (Intel Xeon).", "Together these used 7.8 vCPU-hours.", "Of these, the runs added for a random alloy's supercell (methods run: r²SCAN+rVV10, a learned potential) used 7.8 vCPU-hours.", "A calculation may also rest on runs that weren't added for it.", "Its runs, timed or not, include those on its pure end members."]}}